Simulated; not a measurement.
{"formula": "BaAl2Te4", "space_group": "P4/nbm", "property": "point defect", "of": {"defect": "interstitial Te"}, "method": {"name": "r²SCAN+rVV10 supercell at one k-point, searched from several starting structures in PBEsol, corrected for its size, and set against HSE06's band edges", "program": "VASP 6.6.1, with our DFT code for the band edges and the permittivity, and pydefect 0.10.1 for the correction", "known_error": "This sort of defect wasn't checked systematically, but donors' levels deeper than 0.1 eV were 0.4 eV from measured ones on average, and anion vacancies' 0.6 eV; formation energies were 0.5 eV off for Schottky and Frenkel pairs, nearly all in halides, and a like calculation of neutral oxygen vacancies was 0.8 eV off."}, "notes": ["Charges from +2 to −2 were calculated, in a supercell of 56 atoms whose images lie 13.4 Å apart. There, at one mean-value k-point, away from Γ, VASP relaxed 15 defect structures with PBEsol, and then, with r²SCAN+rVV10, the best at each charge that the defect held. A relaxation stops, often at its first step in the second functional, once it is predicted to gain under 4 meV more in the first or 8 meV in the second, and that gain is counted. One that runs out of steps may have up to 50 meV left. The size correction (after Kumagai and Oba) uses a static permittivity of 8.7 to 10.6 by axis.", "The remaining notes are on the crystal's structure and ground state.", "The gap in r²SCAN+rVV10 is typically 20 to 30% too narrow, by our tests.", "With spin–orbit coupling a gap in r²SCAN+rVV10 is usually too narrow, so it needn't be nearer the real one than the gap without."], "values": {"host_band_gap_eV": 2.25, "stable_charges": [2, 1, 0, -1], "transition_levels": [{"charges": "+2/+1", "above_valence_band_eV": 1.22, "below_conduction_band_eV": 1.03}, {"charges": "+1/0", "above_valence_band_eV": 1.23, "below_conduction_band_eV": 1.03}, {"charges": "0/-1", "above_valence_band_eV": 1.8, "below_conduction_band_eV": 0.45}], "formation_energy_with_fermi_level_at_valence_band_top_eV": {"+2": -0.99, "+1": 0.23, "0": 1.46, "-1": 3.26, "-2": 5.76}, "formation_energy_with_fermi_level_in_mid_gap_eV": 1.26, "growth_for_these_energies": {"favours_the_defect": "most", "chemical_potentials_from_elements_at_0_K_eV": {"Te": 0.0}, "in_equilibrium_with": ["elemental Te"]}, "opposite_growth": {"chemical_potentials_from_elements_at_0_K_eV": {"Te": -1.07}, "in_equilibrium_with": ["elemental Al", "solid BaTe from the Materials Project"], "adds_to_formation_energy_eV": 1.07}, "unpaired_electrons": {"+2": 0, "+1": 1, "0": 2, "-1": 1}, "capture_of_a_carrier": {"charge_before": 1, "captures": "hole", "zero_phonon_line_eV": 1.22, "relaxation_energy_eV": 0.48, "mean_phonon_energy_meV": 17, "huang_rhys_factor": 28.1, "classical_barrier_to_nonradiative_capture_eV": 0.28, "emission_peak_if_radiative_eV": 0.74, "emission_width_at_300_K_eV": 0.38}}, "structure": {"origin_choice": 2, "cell": {"a": 8.551, "c": 6.709}, "sites": [["Ba", "2a", 0.25, 0.25, 0], ["Al", "2c", 0.75, 0.25, 0], ["Al", "2d", 0.75, 0.25, 0.5], ["Te", "8m", 0.0821, 0.9179, 0.2513]], "relaxed_in": "r²SCAN+rVV10", "starting_structure": "a measured one from the Crystallography Open Database"}, "ground_state": {"method": "r²SCAN+rVV10", "program": "our DFT code", "energy_above_hull_meV_per_atom": 0, "magnetic_order": "none"}, "notes_on_the_results": {"notes": ["Aligned by the mean electrostatic potential, HSE06's valence-band top lies 0.23 eV below r²SCAN+rVV10's, and its conduction-band bottom 0.10 eV above r²SCAN+rVV10's, whose gap is 1.93 eV with the supercell's settings. These values leave out spin–orbit coupling, which narrows the ground state's gap by 0.24 eV. Unless it is said below, a deep level stays put while those edges move, so its depth changes by that edge's shift.", "At a charge of −1, with one unpaired electron and 70% of the atoms' spin on one Te, it has 2 Ba at 3.27 Å and 8 Te at 3.64 to 3.74 Å. At a charge of 0, with two unpaired electrons and 66% of the atoms' spin on one Te, it has 2 Ba at 3.38 Å and 8 Te at 3.67 Å. At a charge of +1, with one unpaired electron and 58% of the atoms' spin on one Te, it has 4 Te at 3.04 to 3.37 Å, and one Ba atom has moved 2.7 Å away from it. At a charge of +2, it has 4 Te at 3.07 Å, and one Ba atom has moved 2.8 Å away from it.", "At a charge of +1 the defect can capture a hole from the valence-band top, which frees 1.22 eV. The atoms then move, by 6.4 amu^½ Å in mass-weighted distance, and give 0.48 eV to phonons, so the emission peaks at 0.74 eV. Of that relaxation, 0.05 eV is the correction for the cell's size, mostly for the ions' polarisation beyond it. The motion and its forces are only those within the cell. By the forces that set off that motion, the phonons' mean energy is 17 meV, and so the Huang–Rhys factor is 28. That makes the band 0.22 eV wide at half its height in the cold, and 0.38 eV at 300 K. The two states' parabolas cross 0.28 eV up, which is the classical barrier to capture without light. Any error in HSE06's gap passes into these energies. Stiff modes rule the phonons' mean energy, so the Huang–Rhys factor is a lower bound. In our tests in GaN, this method's emission peaks were 0.15 to 0.9 eV too low.", "With the Fermi level less than 0.49 eV above the valence-band top its energy is below zero, so it would form until it had pushed the Fermi level back.", "The charge +1 is stable by only 0.01 eV, which is within this method's error, so it may not be stable at all. Each charge's spin was chosen at a k-point that splits degenerate levels, and in PBEsol unless another came close there, so a higher one may be the true one. Only its likeliest places were calculated, so a lower one may have been missed. At a charge of +1 and +2 it has pushed one Ba so far that it may have taken that atom's site, and left that atom as the interstitial. The two may then cost less apart. Only the nearest neighbours are listed, so longer bonds may be left out."]}, "run_times": {"this_property": ["Our DFT code, r²SCAN single point, 2 runs (14 atoms): 11 s (24 k-points) and 13 s (72 k-points) on 4 vCPUs (AMD EPYC).", "Our DFT code, r²SCAN single point with band energies (14 atoms, 24 k-points, bands at 34 k-points): 9 s on 16 vCPUs (AMD EPYC).", "Our DFT code, r²SCAN single point with band energies, 2 runs (14 atoms): 11 s (54 k-points, bands at 4 k-points) and 12 s (24 k-points, bands at 11 k-points) on 4 vCPUs (AMD EPYC).", "Our DFT code, HSE06 single point with band energies (14 atoms, 36 k-points, bands at 1 k-point): 1.8 min on 16 vCPUs (Intel Xeon).", "Our DFT code, r²SCAN DFPT Γ-point phonons, permittivity and Born charges with their ground state (14 atoms, 36 k-points, further k-points of its own for the field's response): 14 min on 4 vCPUs (AMD EPYC 7R32).", "pydefect, finite-size charge corrections, 15 runs: 2 s each on 4 vCPUs (Intel Xeon), summing to 30 s.", "Its runs, timed or not, include those on the perfect crystal, and any on an element, but not those behind its hull of competing phases."]}}